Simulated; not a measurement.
{"property": "hyperfine couplings of a paramagnetic defect, as ESR and ENDOR would see them", "host": "hexagonal La₂O₃", "formula": "La2O3", "defect": "Hf on a site of La next to a vacancy of O", "symbol": "Hf_La–v_O", "charge": 2, "spin_S": "1/2", "lies_on": "site 2 of O's 2 kinds (4 La at a mean 2.39 Å in the crystal)", "method": "Every coupling is calculated by DFT, and not measured, in the plane-wave PAW program VASP 6.6.1 (a patched build), with the tensors as in Szász, Hornos, Marsman and Gali (Phys. Rev. B 88, 075202). Each is under its method's name: the screened hybrid HSE06; DD-PBE0, an unscreened hybrid with a share of 1/ε∞ = 0.225 of exact exchange (with ε∞ from r²SCAN in our DFT code); the meta-GGA r²SCAN; or the GGA PBEsol. With less exact exchange a trapped carrier tends to spread further. The cell has 120 sites, on r²SCAN's lattice from our DFT code, with the Γ point alone, a cutoff of 400 eV and the PAW files Hf_sv, La_GW and O. The starting structure and the spin came from an earlier search over sites, shapes and spins, in r²SCAN and HSE06 in our DFT code. HSE06 relaxed it at that spin, aiming at forces under 0.05 eV/Å. Each method was then made self-consistent at that one structure and spin, from HSE06's orbitals. The contact term includes VASP's perturbative term for the core's polarisation at O, which VASP finds with a GGA's potential in every method. It leaves out the frozen core's polarisation at Hf and La. No quadrupole coupling is given for Hf and La, as the field gradient there depends too much on the PAW file or on spin–orbit coupling. The calculation is scalar-relativistic, with no spin–orbit coupling, and so has no g shift and no orbital term. It has no vibrations either. Nuclear spins, moments and abundances are from EasySpin's table, after Stone (IAEA INDC(NDS)-0658 and 0650).", "lab_check": "Couplings of a host's own d metal, or of a guest like it, with spin in its d shell are hardly checked, and may be as poor as those of other transition metals. For transition-metal guests' own nuclei, the method missed its check against 28 measured couplings: HSE06's median error in a coupling's size was 39%, with 8 within 30%. DD-PBE0's was 39%, r²SCAN's 51% and PBEsol's 48%. Even the 16 d³ and d⁵ ions of V to Fe, which have little orbital moment, were all too small in size in HSE06, by 30 to 57%. The 5 d⁷ and d⁸ ions of Co, Ni and Cu, whose orbital term is left out, were all too large, by 15 to 216%. For nuclei other than transition-metal guests' own, the method passed its check against 73 measured couplings of 45 centres: HSE06's median error in a coupling's size was 7%, with 65 within 30%. DD-PBE0's was 7%, r²SCAN's 10% and PBEsol's 19%. HSE06's median error in 16 measured quadrupole couplings' sizes was 8%, and 58 of 71 centres had the point group of their source's model. Signs weren't checked, and many of the measured values were read from abstracts or from others' tables. Another 8 measured centres have no finished calculation.", "known_error": "In tests in HSE06 on a few centres, the largest coupling of the atom with the most spin changed by up to 7% in a cell twice as large (5 centres, in SiC, AlN, Si₃N₄ and HfO₂), by up to 3% with a higher cutoff and finer grids (9 centres), and by under 1% when relaxed further (10). In the first two of those tests, weaker couplings changed by up to 11% and 6%. All of those were at the Γ point. For five more centres in smaller cells of InGaZnO₄, In₂O₃ and ZnO, three of them at a mean-value point, the higher cutoff and finer grids changed none by over 4%. In narrower gaps the spin reaches further, and the errors are larger: for Se⁺ in Si, in PBEsol, 512 sites on a mesh changed the nearest Si's coupling by about 20%, and a weaker one by over a factor of two. Each PAW file was tested on a few small radicals or free ions, against all-electron X2C in PySCF in the same functional, with the coupling's operator by our own code. Each isotope below has VASP's error in a for the worst test with s-like spin, and for the worst with pure p or d spin, whose a comes from polarisation alone, where there was such a test. Those errors are percentages of the all-electron HSE06 value, and a positive one lies on the side away from zero. With p or d spin, much of r²SCAN's and PBEsol's difference from HSE06 in a is this error in the core's treatment, so b and the atoms' spins compare the functionals more fairly. The field gradients weren't tested in that way. Quadrupole couplings of B, Zn, Ga, Ge and In may be somewhat off. Searching 61 defects again, with three times the random moves, found a lower state at 7 of their 183 stable charges (4%).", "definitions": "Couplings are for H = S·A·I, with the state's whole spin S, and include the sign of the isotope's magnetic moment. The isotropic part a is the contact term. The axial part b is half of the dipolar principal value of largest size, so an axial tensor has a + 2b along its axis and a − b across it. At g = 2, 28.0 MHz splits a line by 1 mT. Vzz is the electric field gradient's principal value of largest size, and η is |Vxx − Vyy|/|Vzz|. In the methods other than HSE06, b and Vzz are from the principal values whose axes lie nearest to HSE06's. An atom's spin is the net spin, in electrons, of all the space that is nearer to it than to any other atom, so a vacancy's is shared among its neighbours. The parts by angular momentum are those within its PAW sphere, which misses much of a diffuse orbital and can take in some of a neighbour's. Places are in Å from the defect's middle. They and the axes are in the Cartesian frame of the primitive cell below. A small v is a vacancy.", "notes": ["Spin lies in the d shell of La. Except in high-spin d⁵ and octahedral d³, the missing orbital term can change its couplings by up to a factor of three, or even their sign."], "structure_in_HSE06": {"in_words": "One Hf lies on a 7-fold site of La, with 6 O at 2.13 to 2.15 Å. A 4-fold site of O is empty, 2.63 Å from the Hf.", "atoms_as_element_x_y_z_spin": ["Hf 0.00 0.00 -1.31 0.02", "O 1.63 -0.94 -0.31 0.03", "O -1.63 -0.94 -0.31 0.03", "O 0.00 1.87 -0.30 0.03", "O 0.00 -1.80 -2.50 0.00", "O -1.55 0.89 -2.50 0.00", "O 1.55 0.89 -2.50 0.00", "La 0.00 2.26 2.06 0.21", "La -1.98 -1.13 2.06 0.21", "La 1.98 -1.13 2.06 0.21", "O 0.00 -2.27 3.43 0.04", "O -2.00 1.12 3.43 0.04", "O 2.00 1.12 3.43 0.04", "La 1.92 -1.10 -4.19 0.00", "La 0.00 2.22 -4.18 0.00", "La -1.92 -1.10 -4.19 0.00", "O 0.00 0.00 -4.98 0.00", "La 0.00 -0.09 5.01 0.04"]}, "spin_on_all_atoms_by_element": {"HSE06": {"Hf": 0.02, "La": 0.69, "O": 0.29}, "DD-PBE0": {"Hf": 0.02, "La": 0.69, "O": 0.29}, "r²SCAN": {"Hf": 0.02, "La": 0.69, "O": 0.28}, "PBEsol": {"Hf": 0.03, "La": 0.68, "O": 0.29}}, "isotopes": {"¹⁷⁷Hf": {"I": "7/2", "γ/2π_MHz/T": 1.728, "Q_barn": 3.37, "natural_abundance_percent": 18.6, "tests_on_radicals": {"with pure d spin": "none", "with s-like spin": {"all_electron_a_in_HSE06_MHz": 511, "VASP's_error_percent": {"HSE06": 10, "r²SCAN": 10, "PBEsol": 12}}, "VASP's_error_in_b_in_HSE06_percent": -7}}, "¹³⁹La": {"I": "7/2", "γ/2π_MHz/T": 6.061, "Q_barn": 0.2, "natural_abundance_percent": 99.91, "tests_on_radicals": {"with pure d spin": "none", "with s-like spin": {"all_electron_a_in_HSE06_MHz": 2920, "VASP's_error_percent": {"HSE06": -8, "r²SCAN": -11, "PBEsol": -17}}, "VASP's_error_in_b_in_HSE06_percent": -2}}, "¹⁷O": {"I": "5/2", "γ/2π_MHz/T": -5.774, "Q_barn": -0.0256, "natural_abundance_percent": 0.038, "tests_on_radicals": {"with s-like spin": {"all_electron_a_in_HSE06_MHz": -275, "VASP's_error_percent": {"HSE06": 3, "r²SCAN": 15, "PBEsol": 6}}, "with pure p spin": {"all_electron_a_in_HSE06_MHz": -58.8, "VASP's_error_percent": {"HSE06": 5, "r²SCAN": 69, "PBEsol": 19}}, "VASP's_error_in_b_in_HSE06_percent": 2}}}, "about_the_shells": "No symmetry was imposed on the runs. The approximate point group has those of the crystal's operations that keep the nearby atoms within 0.07 Å (0.2 Å in a flexible network, if its bonds match), and the main spins and their couplings within 15%, in HSE06 or on a mesh if one was run. Spins and tensors are averaged over it, since the supercell and its k-point often have less symmetry than the defect. Where they split like nuclei by more than that, the group found is too low. A shell is the nuclei of one element that lie about as far from the defect's middle and whose principal values match within about 5% of the largest, by symmetry or by chance. Its values are their mean, and its place, neighbours and axis are those of one of them. Only the defect's own atoms, those with the most spin and the most strongly coupled are given, and none that lies nearly as close to the defect's image in the next cell. The values are for one frozen structure, whose spin can be gathered on fewer atoms than ESR finds. A real centre that hops or tunnels between like distortions shows their average, and one on another of the host's sites may differ.", "approximate_point_group": "C3v", "shells": [{"nucleus": "¹⁷⁷Hf", "count": 1, "role": "the defect's own", "place_Å": "0.00 0.00 -1.31", "from_the_nearest_atom_with_the_most_spin_Å": 4.07, "neighbours": "6 O at 2.13 to 2.15 Å", "spin_on_each_atom": {"HSE06": 0.023, "DD-PBE0": 0.023, "r²SCAN": 0.024, "PBEsol": 0.03}, "spin_in_its_sphere_in_HSE06": {"d": 0.014}, "isotropic_a_MHz": {"HSE06": -3.69, "DD-PBE0": -3.52, "r²SCAN": -3.78, "PBEsol": 2.91}, "axial_b_MHz": {"HSE06": 0.53, "DD-PBE0": 0.55, "r²SCAN": 0.38, "PBEsol": 0.8}, "principal_values_in_HSE06_MHz": [-4.22, -4.22, -2.63], "axis_of_b_in_HSE06": "0.00 0.00 1.00"}, {"nucleus": "¹³⁹La", "count": 3, "role": "the one with the most spin in HSE06", "place_Å": "0.00 2.26 2.06", "neighbours": "6 O at 2.37 to 2.68 Å", "spin_on_each_atom": {"HSE06": 0.206, "DD-PBE0": 0.205, "r²SCAN": 0.205, "PBEsol": 0.19}, "spin_in_its_sphere_in_HSE06": {"s": 0.005, "p": 0.012, "d": 0.052, "f": 0.009}, "isotropic_a_MHz": {"HSE06": 249, "DD-PBE0": 248, "r²SCAN": 251, "PBEsol": 232}, "axial_b_MHz": {"HSE06": 26.0, "DD-PBE0": 26.2, "r²SCAN": 24.6, "PBEsol": 23.4}, "principal_values_in_HSE06_MHz": [301, 223, 223], "axis_of_b_in_HSE06": "0.00 0.97 0.23"}, {"nucleus": "¹³⁹La", "count": 1, "place_Å": "0.00 -0.09 5.01", "from_the_nearest_atom_with_the_most_spin_Å": 3.71, "neighbours": "7 O at 2.35 to 2.82 Å", "spin_on_each_atom": {"HSE06": 0.045, "DD-PBE0": 0.045, "r²SCAN": 0.047, "PBEsol": 0.053}, "spin_in_its_sphere_in_HSE06": {"s": 0.001, "p": 0.002, "d": 0.009, "f": 0.006}, "isotropic_a_MHz": {"HSE06": 54.8, "DD-PBE0": 55.0, "r²SCAN": 51.9, "PBEsol": 65.0}, "axial_b_MHz": {"HSE06": 5.34, "DD-PBE0": 5.45, "r²SCAN": 5.49, "PBEsol": 5.46}, "principal_values_in_HSE06_MHz": [65.4, 49.4, 49.4], "axis_of_b_in_HSE06": "0.00 0.00 1.00"}, {"nucleus": "¹³⁹La", "count": 3, "place_Å": "0.00 -4.50 1.96", "from_the_nearest_atom_with_the_most_spin_Å": 3.91, "neighbours": "7 O at 2.37 to 2.78 Å", "spin_on_each_atom": {"HSE06": 0.001, "DD-PBE0": 0.001, "r²SCAN": 0.002, "PBEsol": 0.003}, "isotropic_a_MHz": {"HSE06": 19.7, "DD-PBE0": 20.3, "r²SCAN": 20.9, "PBEsol": 31.0}, "axial_b_MHz": {"HSE06": 0.34, "DD-PBE0": 0.34, "r²SCAN": 0.28, "PBEsol": 0.31}, "principal_values_in_HSE06_MHz": [20.4, 19.5, 19.3], "axis_of_b_in_HSE06": "0.00 1.00 -0.05"}, {"nucleus": "¹⁷O", "count": 3, "place_Å": "2.00 1.12 3.43", "from_the_nearest_atom_with_the_most_spin_Å": 2.64, "neighbours": "6 La at 2.64 to 2.82 Å", "spin_on_each_atom": {"HSE06": 0.041, "DD-PBE0": 0.041, "r²SCAN": 0.038, "PBEsol": 0.035}, "spin_in_its_sphere_in_HSE06": {"s": 0.001, "p": 0.005}, "isotropic_a_MHz": {"HSE06": -4.65, "DD-PBE0": -4.63, "r²SCAN": -4.95, "PBEsol": -3.24}, "core's_part_of_a_in_HSE06_MHz": 0.89, "axial_b_MHz": {"HSE06": -1.63, "DD-PBE0": -1.64, "r²SCAN": -1.76, "PBEsol": -1.01}, "principal_values_in_HSE06_MHz": [-7.91, -3.04, -2.99], "axis_of_b_in_HSE06": "0.78 0.45 0.44", "quadrupole_coupling_eQVzz/h_MHz": {"HSE06": 0.53, "DD-PBE0": 0.52, "r²SCAN": 0.42, "PBEsol": 0.43}, "η_in_HSE06": 0.4}, {"nucleus": "¹⁷O", "count": 3, "place_Å": "0.00 4.43 3.48", "from_the_nearest_atom_with_the_most_spin_Å": 2.58, "neighbours": "6 La at 2.58 to 2.81 Å", "spin_on_each_atom": {"HSE06": 0.007, "DD-PBE0": 0.007, "r²SCAN": 0.007, "PBEsol": 0.007}, "spin_in_its_sphere_in_HSE06": {"s": 0.001, "p": 0.003}, "isotropic_a_MHz": {"HSE06": -5.95, "DD-PBE0": -5.95, "r²SCAN": -6.3, "PBEsol": -6.04}, "core's_part_of_a_in_HSE06_MHz": 0.48, "axial_b_MHz": {"HSE06": -0.8, "DD-PBE0": -0.8, "r²SCAN": -0.81, "PBEsol": -0.65}, "principal_values_in_HSE06_MHz": [-7.55, -5.17, -5.12], "axis_of_b_in_HSE06": "0.00 0.48 0.87", "quadrupole_coupling_eQVzz/h_MHz": {"HSE06": 0.59, "DD-PBE0": 0.58, "r²SCAN": 0.48, "PBEsol": 0.48}, "η_in_HSE06": 0.09}, {"nucleus": "¹⁷O", "count": 3, "place_Å": "1.63 -0.94 -0.31", "from_the_nearest_atom_with_the_most_spin_Å": 2.4, "neighbours": "1 Hf at 2.13 Å and 3 La at 2.40 to 2.51 Å", "spin_on_each_atom": {"HSE06": 0.034, "DD-PBE0": 0.034, "r²SCAN": 0.031, "PBEsol": 0.031}, "spin_in_its_sphere_in_HSE06": {"p": 0.002}, "isotropic_a_MHz": {"HSE06": -3.62, "DD-PBE0": -3.7, "r²SCAN": -3.8, "PBEsol": -3.32}, "core's_part_of_a_in_HSE06_MHz": 0.32, "axial_b_MHz": {"HSE06": -0.93, "DD-PBE0": -0.95, "r²SCAN": -1.05, "PBEsol": -0.51}, "principal_values_in_HSE06_MHz": [-5.49, -2.73, -2.66], "axis_of_b_in_HSE06": "0.80 -0.46 -0.37", "quadrupole_coupling_eQVzz/h_MHz": {"HSE06": -0.96, "DD-PBE0": -0.96, "r²SCAN": -0.95, "PBEsol": -0.88}, "η_in_HSE06": 0.34}, {"nucleus": "¹⁷O", "count": 1, "place_Å": "0.00 -0.12 7.46", "from_the_nearest_atom_with_the_most_spin_Å": 5.84, "neighbours": "4 La at 2.32 to 2.45 Å", "spin_on_each_atom": {"HSE06": 0.002, "DD-PBE0": 0.002, "r²SCAN": 0.001, "PBEsol": 0.001}, "isotropic_a_MHz": {"HSE06": -2.4, "DD-PBE0": -2.42, "r²SCAN": -2.28, "PBEsol": -2.84}, "core's_part_of_a_in_HSE06_MHz": 0.03, "axial_b_MHz": {"HSE06": -0.16, "DD-PBE0": -0.16, "r²SCAN": -0.17, "PBEsol": -0.12}, "principal_values_in_HSE06_MHz": [-2.72, -2.24, -2.24], "axis_of_b_in_HSE06": "0.00 0.00 1.00", "quadrupole_coupling_eQVzz/h_MHz": {"HSE06": -0.51, "DD-PBE0": -0.51, "r²SCAN": -0.47, "PBEsol": -0.55}, "η_in_HSE06": 0.0}], "agreement_between_methods": {"about": "Each is against HSE06. The overlap is 1 − Σ|s − s′|/Σ(|s| + |s′|) over all atoms, and is 1 where their spins are the same. The counts and the mean are over the shells above that have a principal value of 5 MHz or more in HSE06, and the mean is of the changes' sizes, in the principal value whose axis lies nearest to that of HSE06's largest. DD-PBE0 has nearly HSE06's share of exact exchange in this host, so their agreement is little test.", "DD-PBE0": {"overlap_of_the_atoms'_spins": 1.0, "shells_with_the_same_sign_of_a": "6 of 6", "same_strongest_shell": true, "mean_change_in_the_largest_principal_value_percent": 1}, "r²SCAN": {"overlap_of_the_atoms'_spins": 0.98, "shells_with_the_same_sign_of_a": "6 of 6", "same_strongest_shell": true, "mean_change_in_the_largest_principal_value_percent": 5}, "PBEsol": {"overlap_of_the_atoms'_spins": 0.93, "shells_with_the_same_sign_of_a": "6 of 6", "same_strongest_shell": true, "mean_change_in_the_largest_principal_value_percent": 23}}, "host_crystal": {"space_group": "P-3m1", "primitive_cell_Å": ["3.9352 0.0000 0.0000", "-1.9676 3.4080 0.0000", "0.0000 0.0000 6.1270"], "supercell_matrix": [[2, 4, 0], [2, -2, 0], [-1, -2, -2]], "nearest_image_Å": 13.6}, "run_times": ["a rough start in PBEsol or PBEsol+U, an HSE06 relaxation, and the couplings in HSE06 and then in the three other methods, in VASP (119 atoms): 20,384 s on 16 vCPUs (AMD EPYC)."]}